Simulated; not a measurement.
{"material": "β-Al₀.₅Ga₁.₅O₃/β-Al₀.₇₅Ga₁.₂₅O₃ on β-Al₀.₇₅Ga₁.₂₅O₃(001)", "family": "junctions of β-Ga₂O₃'s alloys", "design": {"substrate": "beta-Al0.75Ga1.25O3", "face": "001", "first": "beta-Al0.5Ga1.5O3", "second": "beta-Al0.75Ga1.25O3"}, "junction": "β-Al₀.₅Ga₁.₅O₃/β-Al₀.₇₅Ga₁.₂₅O₃ on β-Al₀.₇₅Ga₁.₂₅O₃(001)", "structure": "β-gallia", "substrate": "β-Al₀.₇₅Ga₁.₂₅O₃", "face": "(001)", "method": {"program": "dft", "version": "0.2.0 for most permittivities and relaxations of superlattices", "settings": "PAW at 520 eV. Each layer is relaxed in r²SCAN as a strained bulk crystal. Its band edges are those of a dielectric-dependent hybrid, which is PBE0 with its share of exact exchange set once to the inverse of the layer's electronic permittivity in r²SCAN. r²SCAN adds the shifts from a finer k-mesh and from spin–orbit coupling. The potentials at the atoms of an r²SCAN superlattice line up the two layers, whose middles are held while the interfaces relax, and the barriers are the mean of its two interfaces'."}, "check_against_measurements": {"summary": "The barrier for electrons was compared with 10 measured junctions of β-(Al,Ga)₂O₃ on β-Ga₂O₃ (Bhuiyan et al., 2020, 2021 and 2023; Wakabayashi et al., 2018), each a valence offset from photoemission plus measured gaps, with up to 52% Al, which was rounded to eighths. Its mean error was 0.07 eV in a value and 0.12 eV in a change between two junctions, but nine of the ten come from one laboratory and are uncertain by 0.15 to 0.2 eV, and four are on (100), which isn't offered here since its calculated value depends by up to 0.2 eV on where the alloy's cell is cut. The barrier for holes, on which the type of alignment rests, failed its check, and the face's effect, alloys with In or more Al, other substrates and the gaps are unchecked.", "properties": {"barrier for electrons": {"bar": "met", "least_change_taken_as_resolved": "0.2 eV"}}, "failed": {"barrier for holes": "an error in a change of 0.133 eV, against a bar of 0.06 and 0.125 for predicting no change"}}, "warnings": "An alloy is one small ordered cell, the interfaces are undoped, and the atoms don't vibrate. Whether a layer could be grown, or would relax its strain, separate or take another structure, is untested.", "definitions": "The barrier for electrons is the second layer's conduction edge less the first's, and that for holes is the first's valence edge less the second's. Of the four methods, the last is the result, and the only one that the check against measurements speaks of. The substrate only sets the lattice in the plane. Strain is positive under tension, against a lattice that in an alloy is interpolated linearly between calculated ones.", "barriers_from_the_first_layer_into_the_second_eV": {"r²SCAN": {"electrons": 0.212, "holes": 0.024}, "HSE06": {"electrons": 0.204, "holes": 0.034}, "dielectric-dependent hybrid": {"electrons": 0.237, "holes": 0.09}, "that hybrid with spin–orbit coupling": {"electrons": 0.237, "holes": 0.089}}, "calculated_alignment": "between straddling and staggered, as one barrier is under 0.1 eV", "layers": [{"material": "β-Al₀.₅Ga₁.₅O₃", "is_an_ordered_model_of_an_alloy": true, "strains_along_the_cell_vectors_in_the_plane_percent": [-0.46, -0.53], "principal_strains_in_the_plane_percent": [-0.53, -0.46], "strain_along_the_growth_percent": 0.25, "mean_bonds_A": {"Al–O": 1.936, "Ga–O": 1.985, "Ga–O in tetrahedra": 1.841}, "electronic_permittivity_r2scan": 3.55, "share_of_exact_exchange": 0.282, "orbitals_of_the_edges_r2scan": {"valence": {"O 2p": 0.984, "Ga 4p": 0.006, "Ga 3d": 0.006}, "conduction": {"O 2s": 0.308, "O 2p": 0.046, "Al 3s": 0.074, "Ga 4s": 0.558, "Ga 4p": 0.014}}, "gap_eV": {"r²SCAN": 3.421, "HSE06": 4.553, "dielectric-dependent hybrid": 5.61, "that hybrid with spin–orbit coupling": 5.611}, "structure_before_relaxing_A": {"symbols": ["O", "O", "O", "O", "O", "O", "O", "O", "O", "O", "O", "O", "Al", "Ga", "Al", "Ga", "Ga", "Ga", "Ga", "Ga"], "cell": [[12.086, 0.0, 0.0], [0.0, 2.991, 0.0], [-1.385157, 0.0, 5.609755]], "positions": [[1.841823, 0.0, 0.617073], [7.884823, 1.4955, 0.617073], [5.638671, 0.0, 1.441707], [11.681671, 1.4955, 1.441707], [9.389808, 0.0, 2.451463], [3.346808, 1.4955, 2.451463], [1.311034, 0.0, 3.158292], [7.354034, 1.4955, 3.158292], [5.062172, 0.0, 4.168048], [-0.980828, 1.4955, 4.168048], [8.85902, 0.0, 4.992682], [2.81602, 1.4955, 4.992682], [7.541821, 0.0, 1.761463], [1.498821, 1.4955, 1.761463], [3.159022, 0.0, 3.848292], [9.202022, 1.4955, 3.848292], [10.714303, 0.0, 1.15], [4.671303, 1.4955, 1.15], [-0.01346, 0.0, 4.459755], [6.02954, 1.4955, 4.459755]]}, "structure_after_relaxing_A": {"symbols": ["O", "O", "O", "O", "O", "O", "O", "O", "O", "O", "O", "O", "Al", "Ga", "Al", "Ga", "Ga", "Ga", "Ga", "Ga"], "cell": [[12.086, 0.0, 0.0], [0.0, 2.991, 0.0], [-1.394354, 0.0, 5.607039]], "positions": [[1.882539, 0.0, 0.622974], [7.840114, 1.4955, 0.650378], [5.682413, -0.0, 1.437517], [11.69132, 1.4955, 1.44327], [9.323348, 0.0, 2.415137], [3.377502, 1.4955, 2.496084], [1.368298, -0.0, 3.191903], [7.314145, 1.4955, 3.110955], [5.009233, 0.0, 4.169522], [-0.999674, 1.4955, 4.163769], [8.809107, 0.0, 4.984065], [2.851533, 1.4955, 4.956662], [7.500567, 0.0, 1.76191], [1.509179, 1.4955, 1.788379], [3.19108, 0.0, 3.845129], [9.182467, 1.4955, 3.81866], [10.677711, 0.0, 1.141803], [4.667216, 1.4955, 1.136328], [0.013935, 0.0, 4.465236], [6.02443, 1.4955, 4.470711]]}}, {"material": "β-Al₀.₇₅Ga₁.₂₅O₃", "is_an_ordered_model_of_an_alloy": true, "strains_along_the_cell_vectors_in_the_plane_percent": [0.0, 0.0], "principal_strains_in_the_plane_percent": [-0.0, 0.0], "strain_along_the_growth_percent": -0.12, "mean_bonds_A": {"Al–O": 1.936, "Ga–O": 1.987, "Ga–O in tetrahedra": 1.843}, "electronic_permittivity_r2scan": 3.45, "share_of_exact_exchange": 0.29, "orbitals_of_the_edges_r2scan": {"valence": {"O 2p": 0.98, "Ga 4p": 0.008}, "conduction": {"O 2s": 0.309, "O 2p": 0.052, "Al 3s": 0.131, "Ga 4s": 0.496, "Ga 4p": 0.011}}, "gap_eV": {"r²SCAN": 3.657, "HSE06": 4.79, "dielectric-dependent hybrid": 5.936, "that hybrid with spin–orbit coupling": 5.937}, "structure_before_relaxing_A": {"symbols": ["O", "O", "O", "O", "O", "O", "O", "O", "O", "O", "O", "O", "Al", "Al", "Al", "Ga", "Ga", "Ga", "Ga", "Ga"], "cell": [[12.086, 0.0, 0.0], [0.0, 2.991, 0.0], [-1.378429, 0.0, 5.569971]], "positions": [[1.842563, 0.0, 0.612697], [7.885563, 1.4955, 0.612697], [5.6404, 0.0, 1.431483], [11.6834, 1.4955, 1.431483], [9.392749, 0.0, 2.434077], [3.349749, 1.4955, 2.434077], [1.314823, 0.0, 3.135894], [7.357823, 1.4955, 3.135894], [5.067172, 0.0, 4.138489], [-0.975828, 1.4955, 4.138489], [8.865009, 0.0, 4.957274], [2.822009, 1.4955, 4.957274], [7.543933, 0.0, 1.748971], [1.500933, 1.4955, 1.748971], [3.163638, 0.0, 3.821], [9.206638, 1.4955, 3.821], [10.715682, 0.0, 1.141844], [4.672682, 1.4955, 1.141844], [-0.008111, 0.0, 4.428127], [6.034889, 1.4955, 4.428127]]}, "structure_after_relaxing_A": {"symbols": ["O", "O", "O", "O", "O", "O", "O", "O", "O", "O", "O", "O", "Al", "Al", "Al", "Ga", "Ga", "Ga", "Ga", "Ga"], "cell": [[12.086, 0.0, 0.0], [0.0, 2.991, 0.0], [-1.407807, 0.0, 5.5634]], "positions": [[1.835889, -0.0, 0.670861], [7.821627, 1.4955, 0.634397], [5.668664, 0.0, 1.426288], [11.758487, 1.4955, 1.457143], [9.334858, -0.0, 2.393443], [3.313077, 1.4955, 2.437972], [1.347938, 0.0, 3.127194], [7.315649, 1.4955, 3.090827], [4.972767, -0.0, 4.112704], [-0.989107, 1.4955, 4.137924], [8.827507, -0.0, 4.968665], [2.811166, 1.4955, 4.903993], [7.50264, 0.0, 1.741779], [1.508095, 1.4955, 1.780607], [3.153061, 0.0, 3.79119], [9.191885, 1.4955, 3.804368], [10.735992, 0.0, 1.164483], [4.650844, 1.4955, 1.124134], [0.026478, 0.0, 4.449962], [5.99441, 1.4955, 4.41607]]}}], "superlattice": {"thicknesses_A": {"β-Al₀.₅Ga₁.₅O₃": 14.0, "β-Al₀.₇₅Ga₁.₂₅O₃": 13.9}, "atoms_held": [1, 4, 7, 10, 13, 16, 19, 21, 23, 25, 26, 28, 31, 34, 37, 39, 41, 44, 46, 48, 51, 53, 54, 56, 58, 60, 63, 66, 69, 72, 75, 78, 80, 82, 85, 88, 91, 93, 95, 98], "structure_before_relaxing_A": {"symbols": ["O", "O", "O", "O", "O", "O", "O", "O", "O", "O", "O", "O", "O", "O", "O", "O", "O", "O", "O", "O", "O", "O", "O", "O", "O", "O", "O", "O", "O", "O", "Al", "Al", "Al", "Ga", "Ga", "Ga", "Al", "Al", "Ga", "Ga", "Ga", "Ga", "Ga", "Ga", "Ga", "Ga", "Ga", "Ga", "Ga", "Ga", "O", "O", "O", "O", "O", "O", "O", "O", "O", "O", "O", "O", "O", "O", "O", "O", "O", "O", "O", "O", "O", "O", "O", "O", "O", "O", "O", "O", "O", "O", "Al", "Al", "Al", "Al", "Al", "Al", "Al", "Ga", "Ga", "Ga", "Ga", "Ga", "Ga", "Ga", "Ga", "Ga", "Ga", "Ga", "Ga", "Ga"], "cell": [[12.086, 0.0, 0.0], [0.0, 2.991, 0.0], [5.080598, 0.0, 27.926098]], "positions": [[1.882539, 0.0, 0.622974], [12.574185, 0.0, 6.230013], [11.179831, 0.0, 11.837052], [7.840114, 1.4955, 0.650378], [6.44576, 1.4955, 6.257417], [5.051406, 1.4955, 11.864456], [5.682413, 0.0, 1.437517], [4.288059, 0.0, 7.044556], [2.893705, 0.0, 12.651595], [11.69132, 1.4955, 1.44327], [10.296966, 1.4955, 7.050309], [8.902612, 1.4955, 12.657348], [9.323348, 0.0, 2.415137], [7.928994, 0.0, 8.022176], [6.53464, 0.0, 13.629215], [3.377502, 1.4955, 2.496084], [1.983148, 1.4955, 8.103123], [12.674794, 1.4955, 13.710162], [1.368298, 0.0, 3.191903], [12.059944, 0.0, 8.798942], [7.314145, 1.4955, 3.110955], [5.919791, 1.4955, 8.717994], [5.009233, 0.0, 4.169522], [3.614879, 0.0, 9.776561], [11.086326, 1.4955, 4.163769], [9.691972, 1.4955, 9.770808], [8.809107, 0.0, 4.984065], [7.414753, 0.0, 10.591104], [2.851533, 1.4955, 4.956662], [13.543179, 1.4955, 10.563701], [7.500567, 0.0, 1.76191], [6.106213, 0.0, 7.368949], [4.711859, 0.0, 12.975988], [1.509179, 1.4955, 1.788379], [12.200825, 1.4955, 7.395418], [10.806471, 1.4955, 13.002457], [3.19108, 0.0, 3.845129], [1.796726, 0.0, 9.452168], [9.182467, 1.4955, 3.81866], [7.788113, 1.4955, 9.425699], [10.677711, 0.0, 1.141803], [9.283357, 0.0, 6.748842], [7.889003, 0.0, 12.355881], [4.667216, 1.4955, 1.136328], [3.272862, 1.4955, 6.743367], [13.964508, 1.4955, 12.350406], [12.099935, 0.0, 4.465236], [10.705581, 0.0, 10.072275], [6.02443, 1.4955, 4.470711], [4.630076, 1.4955, 10.07775], [9.732101, 0.0, 17.470158], [8.324294, 0.0, 23.033558], [3.631839, 1.4955, 17.433694], [14.310032, 1.4955, 22.997094], [13.564876, 0.0, 18.225585], [12.157069, 0.0, 23.788985], [7.568699, 1.4955, 18.25644], [6.160892, 1.4955, 23.81984], [5.14507, 0.0, 19.19274], [15.823263, 0.0, 24.75614], [11.209289, 1.4955, 19.237269], [9.801482, 1.4955, 24.800669], [10.651957, 0.0, 14.363091], [9.24415, 0.0, 19.926491], [7.836343, 0.0, 25.489891], [4.533668, 1.4955, 14.326724], [15.211861, 1.4955, 19.890124], [13.804054, 1.4955, 25.453524], [14.276786, 0.0, 15.348601], [12.868979, 0.0, 20.912001], [11.461172, 0.0, 26.475401], [8.314912, 1.4955, 15.373821], [6.907105, 1.4955, 20.937221], [5.499298, 1.4955, 26.500621], [6.045526, 0.0, 16.204562], [4.637719, 0.0, 21.767962], [15.315912, 0.0, 27.331362], [12.115185, 1.4955, 16.13989], [10.707378, 1.4955, 21.70329], [9.299571, 1.4955, 27.26669], [15.398852, 0.0, 18.541076], [13.991045, 0.0, 24.104476], [9.404307, 1.4955, 18.579904], [7.9965, 1.4955, 24.143304], [12.45708, 0.0, 15.027087], [11.049273, 0.0, 20.590487], [9.641466, 0.0, 26.153887], [6.409904, 1.4955, 15.040265], [5.002097, 1.4955, 20.603665], [15.68029, 1.4955, 26.167065], [6.546204, 0.0, 17.96378], [5.138397, 0.0, 23.52718], [12.547056, 1.4955, 17.923431], [11.139249, 1.4955, 23.486831], [9.330497, 0.0, 15.685859], [7.92269, 0.0, 21.249259], [6.514883, 0.0, 26.812659], [3.212429, 1.4955, 15.651967], [13.890622, 1.4955, 21.215367], [12.482815, 1.4955, 26.778767]]}, "structure_after_relaxing_A": {"symbols": ["O", "O", "O", "O", "O", "O", "O", "O", "O", "O", "O", "O", "O", "O", "O", "O", "O", "O", "O", "O", "O", "O", "O", "O", "O", "O", "O", "O", "O", "O", "Al", "Al", "Al", "Ga", "Ga", "Ga", "Al", "Al", "Ga", "Ga", "Ga", "Ga", "Ga", "Ga", "Ga", "Ga", "Ga", "Ga", "Ga", "Ga", "O", "O", "O", "O", "O", "O", "O", "O", "O", "O", "O", "O", "O", "O", "O", "O", "O", "O", "O", "O", "O", "O", "O", "O", "O", "O", "O", "O", "O", "O", "Al", "Al", "Al", "Al", "Al", "Al", "Al", "Ga", "Ga", "Ga", "Ga", "Ga", "Ga", "Ga", "Ga", "Ga", "Ga", "Ga", "Ga", "Ga"], "cell": [[12.086, 0.0, 0.0], [0.0, 2.991, 0.0], [5.080598, 0.0, 27.926098]], "positions": [[1.892902, 0.0, 0.626961], [12.574185, 0.0, 6.230013], [11.175169, 0.0, 11.833111], [7.830013, 1.4955, 0.650881], [6.44576, 1.4955, 6.257417], [5.054192, 1.4955, 11.86183], [5.676655, 0.0, 1.434566], [4.288059, 0.0, 7.044556], [2.89632, 0.0, 12.646776], [11.697381, 1.4955, 1.455357], [10.296966, 1.4955, 7.050309], [8.896931, 1.4955, 12.643782], [9.320944, -0.0, 2.416142], [7.928994, 0.0, 8.022176], [6.533291, 0.0, 13.627583], [3.378304, 1.4955, 2.499261], [1.983148, 1.4955, 8.103123], [12.667822, 1.4955, 13.694015], [1.370357, 0.0, 3.194015], [12.059944, 0.0, 8.798942], [7.312304, 1.4955, 3.110503], [5.919791, 1.4955, 8.717994], [5.010032, 0.0, 4.16967], [3.614879, 0.0, 9.776561], [11.085469, 1.4955, 4.164289], [9.691972, 1.4955, 9.770808], [8.809107, 0.0, 4.984065], [7.411252, 0.0, 10.587174], [2.851533, 1.4955, 4.956662], [13.543604, 1.4955, 10.560393], [7.495785, -0.0, 1.763024], [6.106213, 0.0, 7.368949], [4.716401, 0.0, 12.973121], [1.512884, 1.4955, 1.791065], [12.200825, 1.4955, 7.395418], [10.794433, 1.4955, 12.995321], [3.192124, 0.0, 3.847777], [1.796726, 0.0, 9.452168], [9.181136, 1.4955, 3.820221], [7.788113, 1.4955, 9.425699], [10.684859, 0.0, 1.154068], [9.283357, 0.0, 6.748842], [7.883769, 0.0, 12.352898], [4.661141, 1.4955, 1.135404], [3.272862, 1.4955, 6.743367], [13.965702, 1.4955, 12.345529], [12.099935, 0.0, 4.465236], [10.704236, 0.0, 10.070721], [6.02443, 1.4955, 4.470711], [4.630583, 1.4955, 10.07675], [9.726648, 0.0, 17.47192], [8.324294, 0.0, 23.033558], [3.638079, 1.4955, 17.438492], [14.310032, 1.4955, 22.997094], [13.564876, 0.0, 18.225585], [12.155539, 0.0, 23.786908], [7.568699, 1.4955, 18.25644], [6.16124, 1.4955, 23.827313], [5.14507, 0.0, 19.19274], [15.82122, 0.0, 24.753968], [11.209289, 1.4955, 19.237269], [9.805499, 1.4955, 24.804143], [10.656003, 0.0, 14.396613], [9.24415, 0.0, 19.926491], [7.841877, -0.0, 25.487176], [4.530004, 1.4955, 14.321771], [15.211861, 1.4955, 19.890124], [13.799079, 1.4955, 25.449457], [14.291741, -0.0, 15.359062], [12.868979, 0.0, 20.912001], [11.47256, -0.0, 26.482068], [8.307632, 1.4955, 15.363045], [6.907105, 1.4955, 20.937221], [5.485889, 1.4955, 26.504567], [6.044267, 0.0, 16.203008], [4.637719, 0.0, 21.767962], [15.290893, -0.0, 27.318339], [12.127217, 1.4955, 16.144037], [10.707378, 1.4955, 21.70329], [9.31735, 1.4955, 27.273375], [15.398852, 0.0, 18.541076], [13.986033, -0.0, 24.101517], [9.404307, 1.4955, 18.579904], [8.002556, 1.4955, 24.141474], [12.476488, 0.0, 15.034971], [11.049273, 0.0, 20.590487], [9.65084, 0.0, 26.162071], [6.401996, 1.4955, 15.035455], [5.002097, 1.4955, 20.603665], [15.669647, 1.4955, 26.157886], [6.544721, -0.0, 17.962491], [5.138397, 0.0, 23.52718], [12.548979, 1.4955, 17.925378], [11.139249, 1.4955, 23.486831], [9.315053, 0.0, 15.691916], [7.92269, 0.0, 21.249259], [6.507244, 0.0, 26.785558], [3.221362, 1.4955, 15.656122], [13.890622, 1.4955, 21.215367], [12.491649, 1.4955, 26.791849]]}}, "run_times": ["r²SCAN relaxation of a strained layer in the DFT code, 2 runs (20 atoms): 31 to 67 s each on 16 vCPUs (AMD EPYC).", "r²SCAN bands and permittivity of a strained layer in the DFT code, 2 runs (20 atoms): 77 to 121 s each on 16 vCPUs (AMD EPYC).", "r²SCAN, HSE06, dielectric-dependent hybrid and spin–orbit levels of a strained layer in the DFT code, 2 runs (20 atoms): 83 to 105 s each on 16 vCPUs (AMD EPYC, Intel Xeon).", "r²SCAN relaxation of the superlattice (100 atoms): 124 s on 16 vCPUs (Intel Xeon)."]}